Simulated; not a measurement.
{"formula": "CsCu2OsCl8", "space_group": "C2/m", "property": "magnetic ground state among collinear orders", "method": {"name": "r²SCAN+rVV10", "program": "dft", "known_error": "On oxides and halides that come out as metals without a U in our tests, it told rightly whether a magnet has a net moment or is an antiferromagnet in 25 of 44, and gave moments to 32 of 38 that have no magnetic order. Its competing phases and elements may have used any of our builds. Put on one zero, their energies agreed within 0.13 meV per atom in nine of ten, but about one magnetic run in fifty ended in another state."}, "notes": ["The moments are spins alone, and a site's is that within a sphere whose radius is about 0.4 of its atom's shortest bond. That holds only a third to three quarters of a 4d or 5d ion's spin.", "A label such as Cl1 counts that element's sites, in the structure's order.", "The values with spin–orbit coupling rest on a further run, with no atom moved and the spins started along c. All the others leave it out.", "r²SCAN binds monovalent Cu in halides too weakly against divalent Cu and the metal, by 0.3 to 0.5 eV for each Cu atom in our tests against measurement. So it makes the real CuCl, CuBr and CuI unstable, and halides with less Cu too stable.", "Without a U, r²SCAN+rVV10 can turn an insulating oxide or halide with moments into a metal.", "The magnetic orders were compared without spin–orbit coupling, which is strong on Os, and can change which is lowest.", "r²SCAN+rVV10 can give a metal moments that are too large, or that the real one lacks, and can choose the wrong order."], "caution": "Some of these results are doubtful; see the notes after them.", "values": {"magnetic_order": "ferromagnetic", "kind_of_order_is_decided_in_this_method": true, "net_moment_μB_per_formula_unit": 3.0, "magnetisation_T": 0.11, "site_moments_μB": {"Cu": 0.25, "Os": 1.29, "Cl1": 0.13, "Cl2": 0.07, "Cl3": 0.06}, "spin_polarisation_at_fermi_level_percent": -100, "whole_band_gap_of_the_insulating_spin_eV": 2.05, "with_spin_orbit": {"sizes_of_spin_moments_μB": {"Cu": 0.25, "Os": 1.2}, "net_spin_moment_μB_per_formula_unit": 2.87}, "without_it_on_the_same_k_points": {"sizes_of_spin_moments_μB": {"Cu": 0.24, "Os": 1.29}, "net_spin_moment_μB_per_formula_unit": 3.0}, "list_of_orders": [{"order": "parallel spins", "energy_meV_per_magnetic_atom": 0}, {"order": "spins opposed in all of the Os–Os pairs at 6.62 Å and none at 8.37 Å", "energy_meV_per_magnetic_atom": 14.5}, {"order": "spins opposed in all of the Os–Os pairs at 6.62 Å and all at 8.37 Å", "energy_meV_per_magnetic_atom": 27}, {"order": "spins opposed in half of the Os–Os pairs at 6.62 Å and all at 8.37 Å", "energy_meV_per_magnetic_atom": 33}]}, "structure": {"cell": {"a": 11.42, "b": 6.718, "c": 8.371, "beta": 104.8}, "sites": [["Cs", "2a", 0, 0, 0], ["Cu", "4i", 0.4906, 0, 0.1855], ["Os", "2c", 0, 0, 0.5], ["Cl", "4i", 0.1714, 0, 0.4055], ["Cl", "4i", 0.3502, 0, 0.9216], ["Cl", "8j", 0.0893, 0.2456, 0.6921]], "relaxed_in": "r²SCAN+rVV10", "starting_structure": "a calculated one from the Alexandria database"}, "ground_state": {"method": "r²SCAN+rVV10", "program": "dft", "energy_above_hull_meV_per_atom": 104}, "notes_on_the_results": {"notes": ["By their coarse meshes of k-points, the list's energies can be several meV off.", "The polarisation is averaged over about 0.1 eV, and is negative since it favours the minority spin.", "The crystal's strongest bonds, judged by their lengths, formed layers before its relaxation, and now form a three-dimensional network.", "This is the lowest state found from 19 collinear starts. The list's distances and energies, per Os, are from rougher runs with fewer k-points, on the structure relaxed from parallel spins. With the two compared states relaxed and with the full k-points, the best other state lies 13.1 meV per Os higher. The list leaves out further states, from +20 up.", "It is a half-metal, with its gap in the majority spin."]}}